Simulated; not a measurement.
{"formula": "Y2BiGaS6", "space_group": "P2_1/m", "property": "surface energy and band edges", "of": {"face": "(2 0 -1)", "termination": "S, with Bi at 0.10 Å beneath it as cut"}, "method": {"name": "r²SCAN+rVV10 on a slab, with HSE06 for the band edges that are marked so", "program": "dft", "known_error": "In our tests on ten faces, ionisation energies were on average 0.4 eV off in HSE06 and 0.8 in r²SCAN, and up to 1.1 and 1.7 too low (MgO), and seven faces' affinities 0.3 and 0.4 eV off on average, and up to 0.9 and 1.2; the surface energy is untested."}, "notes": ["The band edges are the crystal's own, and leave out the face's states in the gap.", "Layers, chains or molecules can stay where the learned potential left them, with forces under the limit, so the outer atoms' moves are unsure.", "The cut breaks 2.3 Y–S (2.78 Å) bonds per nm², besides 4.5 Bi–S (3.30 Å) contacts, for the two new faces together.", "The slab is bare and stoichiometric. A learned potential (PET-OMat) chose its cut and starting positions, from which r²SCAN+rVV10 relaxed it, with its middle held. A reconstruction may have been missed.", "The remaining notes are on the crystal's structure and ground state.", "Without spin–orbit coupling, the gap in r²SCAN+rVV10 of a compound of Pb, Bi or Po can be far wider than the real one, as it is in PbTe and Bi₂Te₃.", "With spin–orbit coupling a gap in r²SCAN+rVV10 is usually too narrow, so it needn't be nearer the real one than the gap without."], "caution": "Some of these results are doubtful; see the notes after them.", "structure": {"cell": {"a": 11.39, "b": 3.888, "c": 12.734, "beta": 116.54}, "sites": [["Y", "2e", 0.0591, 0.25, 0.1474], ["Y", "2e", 0.2571, 0.25, 0.7239], ["Bi", "2e", 0.4112, 0.25, 0.1111], ["Ga", "2e", 0.8224, 0.25, 0.5966], ["S", "2e", 0.0317, 0.25, 0.7572], ["S", "2e", 0.2723, 0.25, 0.3716], ["S", "2e", 0.499, 0.25, 0.7306], ["S", "2e", 0.6411, 0.25, 0.1032], ["S", "2e", 0.842, 0.25, 0.9369], ["S", "2e", 0.8453, 0.25, 0.4321]], "relaxed_in": "r²SCAN+rVV10", "starting_structure": "a calculated one from the Open Quantum Materials Database", "slab": {"atoms": 60, "thickness_A": 17.1, "surface_cell": {"a": 3.89, "b": 22.78, "gamma": 90.0}}}, "values": {"surface_energy_J_per_m2": 0.36, "ionisation_energy_eV": 6.6, "electron_affinity_eV": 4.33, "ionisation_energy_hse06_eV": 6.9, "electron_affinity_hse06_eV": 4.12, "gap_at_face_eV": 1.61, "filled_surface_states_above_valence_top_eV": 0.39, "empty_surface_states_below_conduction_bottom_eV": 0.28, "tensile_surface_stress_averaged_over_directions_N_per_m": 0.5, "outer_atoms_move_out_from_slab_middle_A": {"S": 0.33}}, "ground_state": {"method": "r²SCAN+rVV10", "program": "dft", "energy_above_hull_meV_per_atom": 44, "magnetic_order": "none"}, "notes_on_the_results": {"notes": ["Relaxing moves S atoms by up to 1.0 Å, so the values are of a face that has rearranged, and may no longer end as it was cut.", "The surface stress isn't converged with thickness: a thinner slab gives 0.0 N/m.", "The values leave out spin–orbit coupling, which takes the crystal's gap from 2.27 to 1.87 eV, and can move both band edges."]}, "run_times": {"this_property": ["The learned potential PET-OMat, first guess at the structure, which DFT may not use (20 atoms): 11 s on 4 vCPUs (AMD EPYC).", "The learned potential PET-OMat, screening and relaxations of candidate slabs, 3 runs (at most 128 atoms): from 75 s (1 face) to 8.3 min (13 faces) on 16 vCPUs, summing to 11 min.", "r²SCAN+rVV10 relaxation in a fixed cell, 6 runs (cell with vacuum): from 18 s (40 atoms, 5 k-points, 5 steps) to 1.8 min (60 atoms, 12 k-points, 8 steps) on 16 vCPUs, summing to 5.0 min.", "r²SCAN+rVV10 single point, 10 runs: from 6 s (20 atoms, 36 k-points) to 30 s (60 atoms, 24 k-points, cell with vacuum) on 16 vCPUs, summing to 3.3 min.", "r²SCAN+rVV10 single point (20 atoms, 30 k-points): 25 s on 4 vCPUs (Intel Xeon).", "r²SCAN+rVV10 single point with band energies, 3 runs (60 atoms, cell with vacuum): from 71 s (6 k-points, bands at 15 k-points) to 2.0 min (12 k-points, bands at 21 k-points) on 16 vCPUs (Intel Xeon), summing to 4.9 min.", "r²SCAN+rVV10 single point with band energies, 2 runs (20 atoms, 18 k-points, bands at 1 k-point): 19 to 20 s each on 4 vCPUs (Intel Xeon).", "HSE06 single point with band energies (20 atoms, 18 k-points, bands at 6 k-points): 51 s on 16 vCPUs (AMD EPYC).", "HSE06 single point, 2 runs (40 atoms, cell with vacuum): 71 s (4 k-points) and 94 s (10 k-points) on 16 vCPUs (AMD EPYC).", "Together these used 7.5 vCPU-hours.", "These runs were for 3 cuts of its faces together."]}}